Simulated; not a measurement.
{"formula": "KCu4S3", "space_group": "P4/mmm", "property": "surface energy and work function", "of": {"face": "(1 0 0)", "termination": "half a plane of Cu2S2, with KCu2S at 1.92 Å beneath it as cut"}, "method": {"name": "r²SCAN on a slab", "program": "dft", "known_error": "In our r²SCAN tests, work functions were 0.2 eV too low on average and up to 0.7 (37 faces of 16 crystals), and five elements' mean surface energies within 21% of measurement; compounds' are untested."}, "notes": ["The surface stress is rough: in our test on one face of a metal, it went from 0.8 to 1.9 N/m with the mesh and the thickness.", "The cut leaves half of one plane on each side, and a face that ends in a whole plane can have very different values.", "The cut breaks 13.9 Cu–Cu (2.72 to 2.98 Å), 11.1 Cu–S (2.30 to 2.44 Å) and 11.1 K–S (3.33 Å) bonds per nm², for the two new faces together.", "The slab is bare and stoichiometric. A learned potential (PET-OMat) chose its cut and starting positions, from which r²SCAN relaxed it, with its middle held. A reconstruction may have been missed, and no other thickness was tried."], "structure": {"cell": {"a": 3.849, "c": 9.335}, "sites": [["K", "1a", 0, 0, 0], ["Cu", "4i", 0, 0.5, 0.3402], ["S", "1b", 0, 0, 0.5], ["S", "2h", 0.5, 0.5, 0.2062]], "relaxed_in": "r²SCAN", "starting_structure": "a calculated one from the Materials Project", "slab": {"atoms": 24, "thickness_A": 11.5, "surface_cell": {"a": 3.85, "b": 9.33, "gamma": 90.0}}}, "values": {"surface_energy_J_per_m2": 0.45, "work_function_eV": 5.16, "tensile_surface_stress_averaged_over_directions_N_per_m": 0.1, "outer_atoms_move_out_from_slab_middle_A": {"Cu": -0.24, "S": 0.12}}, "ground_state": {"method": "r²SCAN", "program": "dft", "energy_above_hull_meV_per_atom": 3, "magnetic_order": "none"}, "run_times": {"this_property": ["The learned potential PET-OMat, first guess at the structure, which DFT may not use (8 atoms): 10 s on 4 vCPUs (Intel Xeon).", "The learned potential PET-OMat, screening and relaxations of candidate slabs, 3 runs (at most 112 atoms): from 33 s (1 face) to 9.6 min (13 faces) on 16 vCPUs (AMD EPYC), summing to 11 min.", "r²SCAN relaxation in a fixed cell, 2 runs (32 atoms, cell with vacuum): 82 s (49 k-points, 3 steps) and 2.6 min (30 k-points, 5 steps) on 4 vCPUs (Intel Xeon 6975P-C).", "r²SCAN relaxation in a fixed cell (24 atoms, 40 k-points, cell with vacuum, 5 steps): 51 s on 16 vCPUs (Intel Xeon).", "r²SCAN single point, 5 runs: from 42 s (16 atoms, 700 k-points) to 4.5 min (32 atoms, 75 k-points, cell with vacuum) on 4 vCPUs (Intel Xeon), summing to 9.3 min.", "r²SCAN single point (24 atoms, 90 k-points, cell with vacuum): 66 s on 16 vCPUs (AMD EPYC).", "Together these used 4.4 vCPU-hours.", "These runs were for 3 cuts of its faces together."]}}